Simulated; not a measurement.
{"formula": "Ag3VO4", "space_group": "C2/c", "property": "the gap in a hybrid that is tuned to an exact condition in this crystal", "method": {"name": "an optimally tuned hybrid, starting from the crystal as relaxed in r²SCAN", "program": "Our DFT code; Quantum ESPRESSO 7.5 and the patched development version 8.0dev_s227 for the tuning; Wannier90 4.0.3", "run_in": "an optimally tuned hybrid with spin–orbit coupling", "in_general": "It is a PBE-based variant of Wing et al.'s hybrid (arXiv:2012.03278). Exact exchange has a share 1/ε∞ at long range. At short range it is tuned until removing an electron from a valence Wannier function costs its level's depth. Elements beyond Ni bring spin–orbit coupling. On 16 simple solids' measured cells, ours missed measured gaps by 0.13 eV on average, 0.4 at worst, allowing for omitted zero-point motion. Quantum ESPRESSO gives the energies, Wannier90 the function, pydefect the images' term and our DFT code the bands. Our own scripts find the share and the function's level and spread, and take spin–orbit coupling and off-mesh edges from a simpler hybrid.", "caveats": ["With r²SCAN's permittivity in place of a hybrid's, this version's gaps lay 0.1 eV under the published method's on average in 16 solids, and 0.3 eV under at most."]}, "notes": ["The crystal as relaxed in r²SCAN was calculated, with no atom moved, in a hybrid based on PBE whose share of exact exchange changes smoothly with the distance between electrons, from one value to another, and is half-way at 1.3 Å. That distance, set by a range parameter of 0.2 per bohr, is held fixed. Quantum ESPRESSO and Wannier90 tuned the share, and our DFT code gave the bands."], "caution": "Some of these results are doubtful; see the notes after them.", "structure": {"cell": {"a": 10.083, "b": 4.986, "c": 10.202, "beta": 115.64}, "sites": [["Ag", "4a", 0, 0, 0], ["Ag", "8f", 0.2378, 0.4528, 0.0945], ["V", "4e", 0, 0.5358, 0.25], ["O", "8f", 0.0931, 0.3329, 0.3979], ["O", "8f", 0.1207, 0.2653, 0.7127]], "relaxed_in": "r²SCAN", "starting_structure": "a measured one from the Crystallography Open Database"}, "values": {"band_gap_by_the_optimally_tuned_hybrid_in_eV": 2.89, "excess_of_the_least_direct_gap_over_the_band_gap_by_the_optimally_tuned_hybrid_in_eV": 0.47, "tuned_share_of_exact_exchange_at_short_range_in_%": 37.7, "spread_of_the_Wannier_function_that_it's_tuned_on_in_Å²": 0.78}, "notes_on_the_results": {"notes": ["At long range the share is 17.5%, the inverse of the electronic permittivity, which by perturbation theory in r²SCAN is 5.70, the mean of the principal values 5.47, 5.50 and 6.15.", "The share at short range was tuned on a Wannier function of the topmost isolated valence bands (27 per formula unit). Of the functions nearest to Ag, which make up 53% of the levels near the valence top, it had the highest mean level in a first trial. Its centre is at Ag, and its spread is 0.78 Å². The functions nearest to O make up 47%, and tuning on one of them could move the gap by a few tenths of an eV or more.", "In exact theory, taking an electron out of the highest filled level costs just that level's depth. A solid's bands are too spread out to show whether a hybrid obeys this, so it is asked of the function. In a cell of 48 atoms, with 0.41 eV added for the hole's periodic images, taking the electron out cost 0.52 eV more than the depth at a share of 27%, and 0.02 eV less than the depth at a share of 38%. A straight line through those gives the tuned share, 37.7%. An error of a tenth in the images' term would move that by 0.8 points.", "Band gap in the tuned hybrid, with spin–orbit coupling: 2.89 eV, indirect, from a point near k = (0, 0.59, 0) to Γ. The least direct gap is 3.36 eV, at a point near k = (0, 0.3, 0). Without the coupling the band gap is 2.90 eV. The change that the coupling makes was found on a coarser k-mesh. Here k is in the reciprocal axes of the conventional cell."]}, "run_times": {"this_calculation": ["Our DFT code, r²SCAN DFPT permittivity and Born charges with their ground state (16 atoms, 120 k-points, further k-points of its own for the field's response): 88 s on 16 vCPUs (Intel Xeon).", "pydefect, image-charge correction: 2 s on 4 vCPUs (AMD EPYC).", "Our DFT code, PBE-based global hybrid single point with band energies, 2 runs (16 atoms): 84 s (30 k-points, bands at 7 k-points) and 2.0 min (64 k-points, bands at 6 k-points) on 16 vCPUs (AMD EPYC).", "Our DFT code, range-separated hybrid single point, 2 runs (16 atoms): 64 s (30 k-points) and 65 s (64 k-points) on 16 vCPUs.", "Our DFT code, r²SCAN+SOC single point with band energies (16 atoms, 30 k-points, with a search for the band edges over many further k-points): 33 s on 16 vCPUs (Intel Xeon).", "Our DFT code, PBE-based global hybrid+SOC single point with band energies (16 atoms, 30 k-points, bands at 3 k-points): 5.8 min on 32 vCPUs (Intel Xeon)."]}}